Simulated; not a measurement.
{"formula": "InGeSe3", "space_group": "P-31m", "property": "surface energy and band edges", "of": {"face": "(0 0 0 1)", "termination": "3 Se, with Ge at 0.60 Å beneath it as cut"}, "method": {"name": "r²SCAN+rVV10 on a slab, with HSE06 for the band edges that are marked so", "program": "dft", "known_error": "In our tests on ten faces, ionisation energies were on average 0.4 eV off in HSE06 and 0.8 in r²SCAN, and up to 1.1 and 1.7 too low (MgO), and seven faces' affinities 0.3 and 0.4 eV off on average, and up to 0.9 and 1.2; the surface energy is untested."}, "notes": ["Layers, chains or molecules can stay where the learned potential left them, with forces under the limit, so the outer atoms' moves are unsure.", "The cut breaks no bond between nearest neighbours.", "The slab is bare and stoichiometric. A learned potential (PET-OMat) chose its cut and starting positions, from which r²SCAN+rVV10 relaxed it, with its middle held. A reconstruction may have been missed."], "caution": "The crystal's structure or ground state is in some doubt; see the notes after the results.", "structure": {"cell": {"a": 6.6, "c": 6.79}, "sites": [["In", "2c", "1/3", "2/3", 0], ["Ge", "2e", 0, 0, 0.174], ["Se", "6k", 0.3459, 0, 0.2621]], "relaxed_in": "r²SCAN+rVV10", "starting_structure": "a calculated one, made by putting other elements into a structure from the Materials Project or the Crystallography Open Database and relaxing it with the learned potential PET-OMat", "slab": {"atoms": 30, "thickness_A": 20.4, "surface_cell": {"a": 6.6, "b": 6.6, "gamma": 120.0}}}, "values": {"surface_energy_J_per_m2": 0.14, "cleavage_energy_meV_per_A2": 17.6, "ionisation_energy_eV": 6.01, "electron_affinity_eV": 4.98, "ionisation_energy_hse06_eV": 6.23, "electron_affinity_hse06_eV": 4.83, "gap_at_face_eV": 1.03, "tensile_surface_stress_averaged_over_directions_N_per_m": 0.0, "outer_atoms_move_out_from_slab_middle_A": {"Se": 0.0}}, "ground_state": {"method": "r²SCAN+rVV10", "program": "dft", "energy_above_hull_meV_per_atom": 0, "magnetic_order": "none"}, "notes_on_the_results": {"notes": ["The remaining notes are on the crystal's structure and ground state.", "At its size, the gap in r²SCAN+rVV10 is typically 20 to 40% too narrow, by our tests, and can be under half the real one."]}, "run_times": {"this_property": ["The learned potential PET-OMat, first guess at the structure, which DFT may not use (10 atoms): 10 s on 4 vCPUs (Intel Xeon).", "The learned potential PET-OMat, screening and relaxations of candidate slabs, 3 runs (at most 128 atoms): from 63 s (1 face) to 3.8 min (13 faces) on 16 vCPUs (AMD EPYC), summing to 6.3 min.", "r²SCAN+rVV10 relaxation in a fixed cell, 6 runs (cell with vacuum): from 8 s (20 atoms, 9 k-points, 2 steps) to 65 s (80 atoms, 3 k-points, 4 steps) on 16 vCPUs (AMD EPYC), summing to 3.6 min.", "r²SCAN+rVV10 single point, 6 runs: from 9 s (10 atoms, 4×4×4 k-mesh) to 26 s (30 atoms, 16 k-points, cell with vacuum) on 4 vCPUs (AMD EPYC), summing to 1.7 min.", "r²SCAN+rVV10 single point, 6 runs (cell with vacuum): from 11 s (40 atoms, 2 k-points) to 83 s (80 atoms, 8 k-points) on 16 vCPUs, summing to 3.9 min.", "r²SCAN+rVV10 single point with band energies, 3 runs (cell with vacuum): from 13 s (30 atoms, 16 k-points, bands at 7 k-points) to 2.1 min (80 atoms, 8 k-points, bands at 11 k-points) on 16 vCPUs (AMD EPYC), summing to 4.2 min.", "r²SCAN+rVV10 single point with band energies, 2 runs (10 atoms, bands at 1 k-point): 7 s (4×4×4 k-mesh) and 7 s (48 k-points) on 4 vCPUs (AMD EPYC).", "HSE06 single point with band energies (10 atoms, 4×4×4 k-mesh, bands at 1 k-point): 28 s on 16 vCPUs (Intel Xeon 6975P-C).", "HSE06 single point (20 atoms, 4 k-points, cell with vacuum): 42 s on 16 vCPUs (AMD EPYC).", "HSE06 single point, 2 runs (2 k-points, cell with vacuum): 6.3 min (40 atoms) and 44 min (50 atoms) on 32 vCPUs (AMD EPYC).", "Together these used 32 vCPU-hours.", "These runs were for 3 cuts of its faces together."]}}